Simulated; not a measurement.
{"formula": "HfTa2Ru3", "space_group": "P4/mmm", "property": "optical response and colour of a metal", "method": {"name": "r²SCAN", "program": "dft", "known_error": "In our tests on 21 metals, its reflectance near 633 nm missed the measured one by 4 percentage points in the median, but by 19 to 28 in copper, TiN and AuAl₂, and in an earlier test by 38 in VN."}, "notes": ["The spectrum is that of independent particles, without local fields or spin–orbit coupling. The free electrons' damping isn't calculated, but taken as 0.1 eV. The transitions between bands are smeared by 0.1 eV, and their lifetimes, which would smooth peaks and dips, are left out.", "A reflectance is a flat surface's at normal incidence, and the colour is that of its mirror reflection in daylight. They and ε are means over polarisations. The film is free-standing and has that mean ε, and the sunlight is AM1.5G. The sphere is far smaller than the wavelength, and a value for a range is a mean over photon energy. The dip is the lowest clear local minimum from 390 to 750 nm, and its place is only rough.", "These are the figures of the magnetic order that is given, and can change much with that order. The plasma energy and colour can be far off if the moments are false.", "The lowest plasmon is taken as the first energy at which ε₁ rises through zero with an ε₂ under 2, or under 5 if that zero is sharp. The strongest peak of energy loss can lie far higher. Over 8 eV ε₁ often grazes zero, so the plasmon can be many eV wide, and another zero could have counted. Its energy hasn't been tested against measurement.", "The remaining notes are on the crystal's structure and ground state.", "The magnetic orders were compared without spin–orbit coupling, which is strong on Ru, and can change which is lowest.", "r²SCAN can give a metal moments that are too large, or that the real one lacks, and can choose the wrong order."], "caution": "The crystal's structure or ground state is in some doubt; see the notes after the results.", "values": {"unscreened_plasma_energy_of_free_electrons_eV": 4.8, "least_unscreened_plasma_energy_over_polarisations_eV": 4.24, "polarisation_of_plasmon_and_onset": "across c", "lowest_plasmon_eV": 15.95, "interband_onset_eV": null, "reflectance_percent": {"450 nm": 53, "550 nm": 48, "633 nm": 43, "650 nm": 42}, "permittivity_at_633_nm": {"ε1": 12, "ε2": 15}, "dip_in_reflectance": {"wavelength_nm": 690, "reflectance_percent": 42}, "interband_ε2": {"0.5 eV": 75, "0.75 eV": 36, "1 eV": 23, "1.25 eV": 18, "1.5 eV": 14, "2 eV": 15, "3 eV": 26, "5 eV": 16}, "colour_CIELAB": {"L*": 75, "a*": -2, "b*": -5, "C*": 5}, "sunlight_absorbed_by_an_opaque_piece_percent": 45, "daylight_through_a_10_nm_film_percent": 22, "width_of_hyperbolic_range_eV": 0.0, "absorption_of_a_small_sphere_in_water_um2_per_um3": {"400 to 700 nm": 7.9, "700 to 1350 nm": 7.2}, "mean_interband_ε2_from_800_to_2500_nm": 29}, "structure": {"cell": {"a": 3.172, "c": 9.608}, "sites": [["Hf", "1a", 0, 0, 0], ["Ta", "2g", 0, 0, 0.3362], ["Ru", "1d", 0.5, 0.5, 0.5], ["Ru", "2h", 0.5, 0.5, 0.1733]], "relaxed_in": "r²SCAN", "starting_structure": "a calculated one from the Alexandria database"}, "ground_state": {"method": "r²SCAN", "program": "dft", "energy_above_hull_meV_per_atom": 67, "magnetic_order": "ferromagnetic", "kind_of_order_is_decided_in_this_method": false}, "notes_on_the_results": {"notes": ["The free electrons' plasma energy is 4.80 eV (5.1 across c and 4.2 along c). The plasmon is given for light polarised across c, where the crystal conducts best. That polarisation's ε₁ first rises through zero at 1.41 eV, but with an ε₂ of 16 that is too damped to count as a plasmon. The lowest zero that is sharp, or has little loss, is the plasmon at 15.95 eV.", "Up to 8 eV, the mean ε₂ of the transitions between bands has a local peak of 26 at 3.1 eV. For light polarised across c, the ε₂ of the transitions between bands is already over 1 at 0.3 eV, the lowest energy that is looked at, so no onset is given. A clear window, in which it stays under 1 just above the plasmon, is looked for only where the plasmon lies under 5 eV.", "At 633 nm, depending on the polarisation, it reflects 45% across c and 41% along c, a contrast of 4 points.", "Between 0.5 and 5 eV, a small sphere of it in water absorbs with its most prominent peak at 1.52 eV, where its cross-section for each volume is 9.8 μm² per μm³ and ε is −1.1 + 14i for the polarisation that absorbs most. By 5 eV that cross-section has risen further, to 34. The sphere's plasmon needs ε₁ near −3.5 and a small ε₂.", "From 3.39 eV to 3.69 eV, ε₁ is negative for one polarisation and positive for another, and that is the widest of several such stretches. But to count as hyperbolic it has to be larger in size than ε₂ in both, and no such range is 0.05 eV wide. Within that stretch it comes nearest at 3.52 eV, where ε is 2.4 + 24i across c and −1.2 + 22i along c.", "The remaining notes are on the crystal's structure and ground state.", "The magnetic order is undecided, since the lowest states are too close to rank with confidence."]}, "run_times": {"this_property": ["r²SCAN single point with independent-particle optics (6 atoms, 1,024 k-points, 114 bands, k·p interpolation between the k-points, spin-polarised): 3.4 min on 4 vCPUs (Intel Xeon)."]}}